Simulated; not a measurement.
{"formula": "Fe3Cr2V(PO4)6", "space_group": "P1", "property": "Bader charges", "method": {"name": "r²SCAN+U (U = 2.5 eV on Fe, 1 eV on Cr and 1 eV on V), with Bader's analysis of the density", "program": "our DFT code", "known_error": "In our tests on over 100 crystals, our DFT code's and VASP's mean charges of an element differed by 0.01 e in the median, and by about 0.3 e at most, in perchlorates, where our DFT code's match a calculation with all the electrons."}, "notes": ["A Bader charge is not an oxidation state: in a salt it's usually smaller, and in an alloy it also counts how the atoms share the space.", "Our own script averages the atoms' charges, and gives any maximum of the density on a bond between two like atoms of a non-metal or metalloid to those atoms.", "The remaining notes are on the crystal's structure and ground state.", "In our tests on oxides, the gap in r²SCAN with a U missed measured ones by 0.5 eV on average, and was about as often too wide as too narrow.", "r²SCAN+U can choose the wrong magnetic order, or give one to a crystal that really has none.", "With a U, an order of the d orbitals can distort a crystal far more than it really does."], "caution": "The crystal's structure or ground state is in some doubt; see the notes after the results.", "structure": {"cell": {"a": 8.287, "b": 8.296, "c": 8.31, "alpha": 61.94, "beta": 62.08, "gamma": 62.04}, "sites": [["Fe", "1a", 0, 0, 0], ["Fe", "1a", 0.2074, 0.2087, 0.2071], ["Fe", "1a", 0.5009, 0.5008, 0.4999], ["Cr", "1a", 0.3533, 0.3544, 0.3531], ["Cr", "1a", 0.8538, 0.8542, 0.8552], ["V", "1a", 0.7093, 0.7133, 0.7129], ["P", "1a", 0.1046, 0.402, 0.8027], ["P", "1a", 0.3046, 0.9029, 0.6038], ["P", "1a", 0.4023, 0.805, 0.1058], ["P", "1a", 0.604, 0.3058, 0.9025], ["P", "1a", 0.8036, 0.105, 0.4015], ["P", "1a", 0.9026, 0.6041, 0.3048], ["O", "1a", 0.0279, 0.2484, 0.846], ["O", "1a", 0.1003, 0.917, 0.7577], ["O", "1a", 0.108, 0.4501, 0.2891], ["O", "1a", 0.1789, 0.3578, 0.9585], ["O", "1a", 0.2481, 0.85, 0.0288], ["O", "1a", 0.2578, 0.4169, 0.5991], ["O", "1a", 0.2919, 0.1072, 0.45], ["O", "1a", 0.3467, 0.748, 0.5296], ["O", "1a", 0.3592, 0.9596, 0.1808], ["O", "1a", 0.4159, 0.6004, 0.2584], ["O", "1a", 0.4502, 0.2913, 0.1068], ["O", "1a", 0.4598, 0.8575, 0.6802], ["O", "1a", 0.5288, 0.3484, 0.7479], ["O", "1a", 0.5995, 0.2582, 0.4164], ["O", "1a", 0.6072, 0.7916, 0.9527], ["O", "1a", 0.6771, 0.4624, 0.8593], ["O", "1a", 0.7485, 0.5289, 0.3447], ["O", "1a", 0.7579, 0.101, 0.9165], ["O", "1a", 0.7892, 0.9502, 0.6066], ["O", "1a", 0.8476, 0.0298, 0.2471], ["O", "1a", 0.8577, 0.6776, 0.4598], ["O", "1a", 0.9174, 0.7582, 0.0994], ["O", "1a", 0.9501, 0.6069, 0.7901], ["O", "1a", 0.9595, 0.1779, 0.3603]], "relaxed_in": "r²SCAN+U (U = 2.5 eV on Fe, 1 eV on Cr and 1 eV on V)", "starting_structure": "a calculated one from the Materials Project"}, "values": {"mean_charges_e": {"Fe": 2.04, "Cr": 2.0, "V": 2.07, "P": 3.9, "O": -1.48}, "mean_basin_volumes_Å3": {"Fe": 7.5, "Cr": 8.8, "V": 7.8, "P": 2.8, "O": 14.7}}, "ground_state": {"method": "r²SCAN+U", "program": "our DFT code", "energy_above_hull_meV_per_atom": 46, "magnetic_order": "ferrimagnetic"}, "notes_on_the_results": {"notes": ["The remaining notes are on the crystal's structure and ground state.", "The crystal's structure is within 0.1 Å of space group R3.", "The crystal's relaxation began in space group R3 with 36 atoms in the primitive cell, and didn't keep that symmetry."]}, "run_times": {"this_property": ["Our DFT code, r²SCAN+U single point with Bader charges (36 atoms, 5×5×5 k-mesh, spin-polarised): 3.5 min on 16 vCPUs (AMD EPYC)."]}}